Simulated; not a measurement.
{"formula": "VO3", "space_group": "C2/m", "property": "Bader charges", "method": {"name": "r²SCAN+rVV10, with Bader's analysis of the density", "program": "our DFT code", "known_error": "In our tests on over 100 crystals, our DFT code's and VASP's mean charges of an element differed by 0.01 e in the median, and by about 0.3 e at most, in perchlorates, where our DFT code's match a calculation with all the electrons."}, "notes": ["Sites are numbered by element in the order of the structure's list, and are given only where an element's atoms differ by 0.05 e or more.", "A Bader charge is not an oxidation state: in a salt it's usually smaller, and in an alloy it also counts how the atoms share the space.", "Our own script averages the atoms' charges, and gives any maximum of the density on a bond between two like atoms of a non-metal or metalloid to those atoms.", "The remaining notes are on the crystal's structure and ground state.", "Where the moments lie on non-metals, the gap in r²SCAN+rVV10 can be far narrower than a hybrid functional's.", "r²SCAN+rVV10 can choose the wrong magnetic order, or give one to a crystal that really has none."], "caution": "The crystal's structure or ground state is in some doubt; see the notes after the results.", "values": {"mean_charges_e": {"V": 2.29, "O": -0.76}, "charges_of_unlike_sites_e": {"O1": -0.63, "O2": -1.06, "O3": -0.62, "O4": -1.15, "O5": -1.11, "O6": 0.0}, "mean_basin_volumes_Å3": {"V": 6.8, "O": 14.9}}, "structure": {"cell": {"a": 11.617, "b": 3.59, "c": 10.472, "beta": 94.16}, "sites": [["V", "4i", 0.0751, 0, 0.1486], ["V", "4i", 0.2161, 0, 0.8491], ["O", "4i", 0.0728, 0, 0.2972], ["O", "4i", 0.0744, 0, 0.9096], ["O", "4i", 0.1948, 0, 0.7008], ["O", "4i", 0.2468, 0, 0.1103], ["O", "4i", 0.3879, 0, 0.8819], ["O", "4i", 0.4518, 0, 0.4746]], "relaxed_in": "r²SCAN+rVV10", "starting_structure": "a calculated one from the Alexandria database"}, "ground_state": {"method": "r²SCAN+rVV10", "program": "our DFT code", "energy_above_hull_meV_per_atom": 48, "magnetic_order": "antiferromagnetic"}, "notes_on_the_results": {"notes": ["The basins leave out 6% of the cell, where the density is under 0.001 electrons per bohr³.", "The remaining notes are on the crystal's structure and ground state.", "Learned potentials relaxed some other structures of this formula and put them higher, and DFT didn't calculate them, so one may still be lower."]}, "run_times": {"this_property": ["Our DFT code, r²SCAN+rVV10 single point with Bader charges (32 atoms, 96 k-points, spin-polarised): 67 s on 16 vCPUs (AMD EPYC)."]}}